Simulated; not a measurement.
{"material": "A free film of monoclinic (P2₁/c) HfO2 with (110) faces, 8 layers of cations thick, at its crystal's own lattice, with 3 × (O added as a peroxide) on each face of the cell", "series": ["A free film of monoclinic (P2₁/c) HfO2 with (110) faces, 8 layers of cations thick, at its crystal's own lattice, with both faces ended alike. What changes is the ending.", "A free film of HfO2 with faces that come from the fluorite cube's {110}, 8 layers of cations thick, at its crystal's own lattice, with 3 × (O added as a peroxide) on each face of the cell. What changes is the phase and its face.", "A free film of monoclinic (P2₁/c) HfO2 with (110) faces, 8 layers of cations thick, at its crystal's own lattice, with n × (O added as a peroxide) on each face of the cell. What changes is the number n.", "A free film of a compound in the phase monoclinic (P2₁/c) with (110) faces, 8 layers of cations thick, at its crystal's own lattice, with 3 × (O added as a peroxide) on each face of the cell. What changes is the compound."], "method": "Plane-wave PAW DFT in VASP 6.6.1, with static nuclei and a 600 eV cutoff, on a neutral periodic film of Hf16O38 with 14 Å of vacuum and a dipole correction. It was cut from the crystal's r²SCAN+rVV10 structure (indexed on a cell of 5.087, 5.183 and 5.249 Å at 90.0°, 99.3° and 90.0°), with a face of 5.249 × 7.262 Å at 96.5°. Energies are on a 2×1 k-mesh that is shifted off Γ. Levels are on a 2×2 one with Γ, which can miss a band's edge, and so are HSE06's energies, as differences from r²SCAN+rVV10's. One-shot HSE06 is HSE06's energy and levels on r²SCAN+rVV10's orbitals, without self-consistency. There is no vibrational energy, substrate or electrode. The learned potential PET-MAD, with an electrostatic term of ours, relaxed 572 arrangements of a face on 2 cuts of the crystal, with the inside held, and then 64 whole films. It also relaxed 3 starts made from the forms that like films take at another thickness or strain, in a smaller cell or in a like compound. With steps from PET-MAD, r²SCAN+rVV10 relaxed 3 structures, and this is the lowest that keeps the phase. The others ended +0.20 and +0.23 eV from it. No larger cell was searched, and no other phase unless this film or a like one fell into it. Every atom was free, with no symmetry. The other functionals' values are single points on that structure and on its crystal's. By our own marks, a film keeps its phase if at most a twentieth of its middle layers' bonds break, as few are new, and as vectors they lie within 0.42 Å of the crystal's on average. A bond that moves by over 1.2 Å counts as broken.", "known_errors": ["We have no measured energy for this sort of ending.", "The crystals' ionisation energies in HSE06, one-shot or self-consistent, against 9 from photoemission on oxides and GaN: 7% off on average (our mark is 10%), and 3 are too large in size; the changes between them are 71% off (mark 50%), and 24 of 27 go the right way. This missed our marks.", "A search with twice the effort, from another seed, found a lower form, by over 0.02 J/m², in 3 of 34 films with an ending or moved ions that keep their phase. The largest gain was 0.09 J/m², or 8% of their mean surface energy.", "The records give the forms so found, but a film with no such start may have missed as much.", "In PBEsol, Quantum ESPRESSO's energies for each area differ from VASP's by 1.1% on average, in 82 of our bare films.", "On average over the 348 of our bare HfO2 films that had both, one-shot HSE06 differs from self-consistent HSE06 by 0.3% in the energy for each area, +0.05 eV (+0.6%) in the ionisation energy and +0.13 eV (+2.5%) in the gap.", "Another code, our DFT code, with its own PAW files, puts the polar, antipolar and tetragonal crystals' r²SCAN+rVV10 energies over the monoclinic's within 2.1 meV per cation of VASP's, and within 3.5%."], "thickness_at_the_crystal's_density_nm": 1.44, "r²SCAN+rVV10_phase": "Of the 78 bonds that its middle has as cut, it has broken 0, and it has made 0 new. As vectors they lie 0.08 Å from the crystal's. The coordination there is 6.7. So it keeps its phase.", "energies": {"about": "The film's energy over that of its crystal and the gases, for the area of its two faces, so it's their mean. The cell takes up 3 O2, as free molecules at 0 K.", "surface_energy_J_per_m2": {"r²SCAN+rVV10": 2.454, "r²SCAN": 2.37, "PBEsol": 2.053, "LDA": 1.845, "one-shot HSE06": 2.418, "spread_as_percent_of_the_main_value": 25}, "the_compound's_usual_phase": "monoclinic (P2₁/c)", "the_film's_energy_over_that_phase's_crystal_and_the_gases_meV_per_cation": {"r²SCAN+rVV10": 725.1, "r²SCAN": 700.3, "PBEsol": 606.7, "LDA": 545.2, "one-shot HSE06": 714.4}, "coverage": "7.92 × (O added as a peroxide) per nm²", "energy_of_the_change_from_the_bare_film_eV": {"for": "each (O added as a peroxide)", "r²SCAN+rVV10": 0.436, "r²SCAN": 0.557, "PBEsol": 0.412, "LDA": 0.099, "one-shot HSE06": 0.711, "methods_agree_on_the_sign": "yes"}}, "r²SCAN+rVV10_stress": {"about": "The film's stress beyond its crystal's, as the mean of its two faces. It's positive where a face would shrink, and x is along the cell's first axis.", "surface_stress_N_per_m": {"xx": -3.3, "yy": -1.64, "xy": -0.66}}, "levels_eV": {"the_top's_vacuum_over_the_bottom's": {"r²SCAN+rVV10": 0.01, "r²SCAN": 0.01, "PBEsol": 0.01, "LDA": 0.01}, "about_the_edges": "Against the vacuum beside each face. The film's own edges are its last filled and first empty levels, wherever in the film they lie. The crystal's edges are those of the bulk, placed by the mean potential at the middle layers' cations, so they leave out surface states and confinement.", "the_film's_own_edges": {"r²SCAN+rVV10": {"top": {"ionisation_energy": 7.06, "electron_affinity": 3.41}, "bottom": {"ionisation_energy": 7.05, "electron_affinity": 3.4}, "gap": 3.65}, "one-shot HSE06": {"top": {"ionisation_energy": 7.92, "electron_affinity": 2.79}, "bottom": {"ionisation_energy": 7.91, "electron_affinity": 2.78}, "gap": 5.13}}, "the_crystal's_edges": {"r²SCAN+rVV10": {"top": {"ionisation_energy": 7.99, "electron_affinity": 3.43}, "bottom": {"ionisation_energy": 7.98, "electron_affinity": 3.43}, "gap": 4.56}, "one-shot HSE06": {"top": {"ionisation_energy": 8.72, "electron_affinity": 2.97}, "bottom": {"ionisation_energy": 8.72, "electron_affinity": 2.97}, "gap": 5.75}}, "change_in_the_crystal's_ionisation_energy_from_the_bare_film_as_the_faces'_mean": {"r²SCAN+rVV10": 1.8, "one-shot HSE06": 1.79, "methods_agree_on_the_sign": "yes"}, "a_triplet's_energy_over_this_state_in_r²SCAN+rVV10": "about 3.8. "}, "r²SCAN+rVV10_structure": {"about": "Coordinations are Hoppe's effective ones, with their weighted bond lengths. An anion's charge is Bader's, with its hydrogens'. A face's anions are those down to 1.2 Å under its outer layer of cations.", "space_group_within_0.05_A": "P-1", "its_cut_leaves_two_like_faces": true, "the_crystal": {"coordination": 6.8, "bond_A": 2.125, "bader_charge_e": 2.65, "anions": ["4 O on 3 cations at 2.08 Å, -1.30 e", "4 O on 4 cations at 2.19 Å, -1.35 e"]}, "layers_of_cations_from_the_top": {"coordination": [6.4, 7.5, 6.7, 6.7, 6.7, 6.7, 7.5, 6.4], "bond_A": [2.09, 2.154, 2.124, 2.124, 2.124, 2.124, 2.154, 2.089], "bader_charge_e": [2.6, 2.65, 2.65, 2.65, 2.65, 2.65, 2.65, 2.6]}, "spacings_between_them_A": [1.364, 2.167, 1.49, 2.115, 1.49, 2.168, 1.363], "their_changes_from_the_crystal's_percent": [-9.3, 3.1, -0.9, 0.6, -0.9, 3.1, -9.4], "each_face's_anions_and_any_foreign_ones_inside": {"top": ["2 O on 3 cations at 2.06 Å, -1.27 e", "1 O of a peroxide on 1 cation at 2.04 Å, -0.57 e", "3 O of a peroxide on 2 cations at 2.17 Å, -0.65 e", "2 O of a peroxide on 3 cations at 2.25 Å, -0.75 e"], "bottom": ["2 O on 3 cations at 2.06 Å, -1.27 e", "1 O of a peroxide on 1 cation at 2.04 Å, -0.57 e", "3 O of a peroxide on 2 cations at 2.17 Å, -0.65 e", "2 O of a peroxide on 3 cations at 2.25 Å, -0.75 e"]}, "cell_A": [[5.249, 0.0, 0.0], [-0.822, 7.215, 0.0], [0.0, 0.0, 29.2]], "fractional_positions": {"O": "0.9718 0.0627 0.7599; 0.4444 0.4032 0.7347; 0.4720 0.6038 0.7277; 0.4518 0.9535 0.7215; 0.9142 0.9398 0.7203; 0.9546 0.5089 0.7191; 0.3255 0.0465 0.6842; 0.7775 0.2362 0.6715; 0.2682 0.3532 0.6517; 0.8922 0.7364 0.6501; 0.3958 0.7301 0.6456; 0.9703 0.0472 0.6003; 0.4690 0.0366 0.5982; 0.6279 0.4326 0.5961; 0.1360 0.5308 0.5714; 0.8184 0.7642 0.5516; 0.3337 0.8597 0.5282; 0.9844 0.2445 0.5258; 0.4848 0.2557 0.5234; 0.5507 0.5527 0.4766; 0.0512 0.5640 0.4742; 0.7018 0.9487 0.4718; 0.2170 0.0443 0.4484; 0.8995 0.2777 0.4287; 0.4075 0.3760 0.4039; 0.5664 0.7719 0.4018; 0.0651 0.7613 0.3997; 0.6396 0.0784 0.3544; 0.1432 0.0721 0.3499; 0.7671 0.4554 0.3483; 0.2579 0.5723 0.3285; 0.7101 0.7621 0.3158; 0.0807 0.2997 0.2809; 0.1214 0.8688 0.2796; 0.5836 0.8550 0.2785; 0.5634 0.2047 0.2723; 0.5910 0.4053 0.2653; 0.0635 0.7458 0.2401", "Hf": "0.0925 0.2611 0.7130; 0.1635 0.7459 0.7033; 0.6310 0.4870 0.6672; 0.6761 0.9705 0.6558; 0.1629 0.8033 0.5897; 0.2584 0.2798 0.5848; 0.7023 0.0189 0.5392; 0.7872 0.4897 0.5332; 0.2483 0.3188 0.4668; 0.3332 0.7896 0.4608; 0.7771 0.5287 0.4152; 0.8725 0.0052 0.4103; 0.3593 0.8381 0.3442; 0.4044 0.3216 0.3328; 0.8719 0.0626 0.2967; 0.9428 0.5475 0.2870"}}, "run_times": ["a crystal's r²SCAN+rVV10 relaxation in VASP, with steps from PET-MAD (12 atoms): 473 s on 16 vCPUs (AMD EPYC).", "a search of the faces with the learned potential PET-MAD, 7 runs (48 to 54 atoms): 143 to 278 s each on 16 vCPUs (AMD EPYC, Intel Xeon).", "a film's r²SCAN+rVV10 relaxation in VASP, with steps from PET-MAD, 4 runs (48 to 54 atoms): 357 to 691 s each on 16 vCPUs (AMD EPYC).", "relaxations with the learned potential PET-MAD, 5 runs (48 to 54 atoms): 19 to 41 s each on 8 vCPUs (AMD EPYC, Intel Xeon).", "a film's single points in VASP, in r²SCAN+rVV10, r²SCAN, PBEsol and the LDA, with Bader's charges by critic2, 2 runs (48 to 54 atoms): 811 to 893 s each on 16 vCPUs (AMD EPYC).", "a film's r²SCAN+rVV10 single point in VASP, as a triplet (54 atoms): 1,349 s on 16 vCPUs (AMD EPYC).", "a film's one-shot HSE06 single point in VASP, after one in r²SCAN+rVV10, 2 runs (48 to 54 atoms): 683 to 763 s each on 16 vCPUs (AMD EPYC).", "a crystal's single points in VASP, in r²SCAN+rVV10, r²SCAN, PBEsol and the LDA, with Bader's charges by critic2 (12 atoms): 161 s on 8 vCPUs (AMD EPYC).", "a crystal's one-shot HSE06 single point in VASP, after one in r²SCAN+rVV10, 2 runs (12 atoms): 135 to 168 s each on 8 vCPUs (AMD EPYC).", "a crystal's single points in VASP, in r²SCAN+rVV10, r²SCAN, PBEsol and the LDA, with Bader's charges by critic2 (12 atoms): 176 s on 16 vCPUs (AMD EPYC).", "a film's HSE06 single point in VASP, after one in r²SCAN+rVV10 (48 atoms): 2,405 s on 32 vCPUs (Intel Xeon).", "a crystal's HSE06 single point in VASP, after one in r²SCAN+rVV10 (12 atoms): 1,142 s on 32 vCPUs (AMD EPYC).", "a molecule's r²SCAN+rVV10 relaxation in VASP, with steps from PET-MAD, and its single points in the other functionals (2 atoms): 832 s on 16 vCPUs (AMD EPYC)."]}